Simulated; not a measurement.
{"material": "amorphous SiO₂/largely crystalline HfO₂ with an oxide layer of U", "family": "dipole layers between amorphous silica and largely crystalline hafnia", "design": {"dopant": "U", "codopant": null, "share": 50}, "added_cations_1e14_per_cm2": {"U": 7.26}, "method": "Learned potentials made this structure. NEP89 quenched the two films, and PET-MAD relaxed them, and then, with every mass set to 25 u, melted the middle of the stack at 5000 K, held it at 3200 K for 4.5 ps, cooled it to 1400 K in 9 ps and then to 100 K, and relaxed it. r²SCAN at 500 eV (PAW, Γ point, dipole correction) then relaxed it for up to 12 steps, towards 0.12 eV/Å. Atoms tagged 0 stayed where the potentials put them, and those tagged 2 moved as one body. The undoped stacks' and crystalline oxides' values were calculated beforehand in the DFT code, with the same PAW files. A threshold shift is the vacuum step of a blank, which is the same stack with a layer of HfO₂, less this stack's.", "check_against_measurements": "This method missed its check: for six elements, differences between mean shifts were 0.32 V off, where 0.25 was allowed and predicting no change gives 0.44. That supports a large change's direction, and not its size. The other quantities are unchecked. No measured shift was compared for U.", "limits": "There is no silicon channel, gate metal or fixed charge, and the layer was put at the interface by hand. The potentials have no explicit long-range electrostatics. PET-MAD's energies favour large dipoles more than r²SCAN's do, so it probably exaggerates differences between layers. The slab's free faces can set its gap. The melt's height is fixed by an assumed volume for each oxide, which the added thickness mostly repeats.", "note": "This is one small glass. Its step scatters from glass to glass by 0.6 to 1.2 V, depending on the layer, so only the mean of many is a prediction. A state's shares are as the DFT code divides it among the atoms, and another division would give other shares.", "zero_of_the_shifts": "The blank only adds HfO₂ to HfO₂, which should shift nothing, yet its vacuum step lies 0.26 ± 0.05 V from that of the stack with no layer, for an unknown cause. So the zero of these shifts is unsure by about that much, and those from the blank were mostly more negative than the measured ones.", "threshold_shift_of_all_cells_V": {"mean": -0.264, "standard_error": 0.067, "cells": 119, "mean_from_the_stack_with_no_layer": -0.005}, "r2SCAN": {"vacuum_step_hafnia_less_silica_eV": -1.529, "slab_gap_eV": 1.584, "highest_filled_state_shares": {"Si": 0.01, "O": 0.72, "Hf": 0.0, "U": 0.26}, "lowest_empty_state_shares": {"Si": 0.0, "O": 0.09, "Hf": 0.0, "U": 0.91}, "threshold_shift_V": 0.908, "largest_force_left_eV_per_angstrom": 0.083, "dopants": {"U": {"effective_coordination_number": 4.11, "oxygen_bond_angstrom": 1.967, "share_of_its_oxygens_on_Si": 0.11, "share_of_its_oxygens_on_Hf": 0.56}}, "Si_O_Si_bridges": 44, "oxygens_on_one_Si": 8, "O_O_bonds": 0}, "structure_from_the_learned_potentials": {"cell_angstrom": [10.5, 10.5, 31.0], "elements": "Si O O Si Si O O O O Si O O O Si O Si O Si O O O O Si O Si Si Si Si O O Si O O O Si Si Si Si O O O O Si O O O Si O O O O O O O O Si O O O O O O O O O Si O Si O Si O Si O O O Hf O O Hf O Hf Hf Hf O O Hf Hf O Hf O O O Hf O Hf O O O O O Hf Hf O O Hf O Hf O O O O O O Hf Hf O O Hf O O O O O Hf O Hf O O O Hf O Hf O O O Hf Hf O O Hf O O O O U O U O O O U O O O O U O O O O U O O O O O O U U O O O O O U O", "tags": "01111010111010101101110001110011001101001000010100111111110111100010000121221121212121122221121111212221221111211112212212112222221221121211212111111111111111111111111111111111", "positions_angstrom": [[6.169, 8.598, 8.655], [7.767, 5.934, 12.789], [10.07, 3.13, 9.859], [8.506, 0.206, 11.579], [8.71, 2.762, 13.445], [3.147, 6.063, 6.896], [0.674, 0.857, 16.259], [7.966, 6.501, 6.152], [5.534, 8.377, 10.162], [7.619, 6.07, 11.184], [8.524, 4.933, 10.516], [3.481, 0.656, 8.316], [4.601, 3.73, 11.272], [1.668, 5.991, 7.586], [3.495, 7.483, 14.288], [1.436, 3.488, 6.287], [9.374, 2.556, 14.864], [0.489, 9.078, 11.157], [7.749, 8.847, 8.846], [5.619, 6.246, 21.8], [5.018, 1.33, 10.298], [3.316, 6.036, 11.216], [9.06, 3.06, 6.632], [9.16, 4.525, 7.277], [2.323, 1.757, 8.503], [9.906, 4.235, 10.99], [2.883, 0.06, 12.357], [1.789, 6.354, 10.686], [2.502, 4.258, 5.274], [5.231, 5.897, 5.496], [8.957, 8.006, 9.44], [9.665, 3.67, 12.482], [0.892, 1.212, 9.025], [1.892, 6.64, 9.066], [5.7, 9.104, 11.651], [3.548, 6.906, 18.278], [6.396, 6.218, 6.64], [4.721, 5.299, 11.547], [6.425, 4.864, 7.577], [9.197, 1.808, 7.666], [4.354, 7.05, 16.908], [5.918, 7.503, 7.496], [6.14, 3.351, 7.0], [2.119, 2.193, 6.951], [5.834, 2.175, 8.07], [2.896, 2.793, 9.616], [3.899, 4.96, 5.923], [4.281, 9.829, 11.976], [10.445, 3.09, 5.692], [4.702, 3.563, 6.251], [4.683, 9.636, 15.764], [3.112, 1.66, 12.066], [0.752, 5.139, 10.969], [8.409, 1.403, 12.645], [1.294, 8.666, 16.512], [3.889, 2.372, 10.85], [5.914, 8.158, 12.963], [8.919, 0.808, 10.107], [7.493, 2.953, 6.118], [3.262, 1.484, 16.081], [8.331, 7.46, 10.834], [1.163, 7.623, 11.488], [2.4, 10.293, 13.867], [9.209, 6.753, 8.484], [0.376, 6.528, 6.665], [5.028, 0.92, 8.734], [10.321, 8.838, 9.669], [9.854, 1.72, 9.148], [5.696, 10.062, 8.234], [9.309, 6.097, 7.035], [1.32, 4.409, 7.647], [6.719, 5.068, 13.628], [7.444, 10.098, 23.908], [7.442, 3.556, 20.084], [2.19, 2.363, 25.674], [5.694, 3.734, 24.199], [5.798, 3.52, 22.02], [5.711, 1.744, 17.049], [3.946, 6.318, 25.302], [0.42, 6.061, 19.906], [2.194, 3.733, 24.201], [2.038, 4.596, 19.985], [9.193, 8.984, 24.201], [6.884, 8.158, 15.924], [5.697, 5.172, 25.725], [7.432, 2.16, 21.62], [0.514, 7.396, 21.586], [7.442, 7.572, 23.717], [0.446, 6.319, 25.302], [0.441, 7.571, 23.717], [9.194, 7.614, 25.675], [4.431, 6.498, 19.588], [2.152, 9.93, 19.99], [5.696, 10.423, 25.724], [3.798, 2.073, 18.06], [9.059, 1.793, 17.809], [9.25, 6.156, 21.834], [9.146, 3.44, 22.06], [2.191, 7.613, 25.677], [2.316, 0.95, 21.439], [2.193, 8.983, 24.203], [7.446, 6.319, 25.301], [3.939, 7.571, 23.718], [5.765, 8.744, 22.12], [0.444, 1.07, 25.299], [0.444, 10.097, 23.911], [0.497, 2.025, 21.583], [7.438, 6.049, 20.113], [4.253, 3.956, 15.975], [5.181, 5.333, 13.13], [0.44, 2.321, 23.715], [2.576, 8.167, 18.677], [2.278, 3.141, 18.599], [5.711, 4.796, 20.256], [7.428, 7.412, 21.65], [9.194, 10.422, 25.725], [3.937, 2.321, 23.715], [3.963, 7.437, 21.573], [0.446, 4.848, 23.912], [2.195, 10.422, 25.725], [3.984, 9.164, 20.445], [5.691, 2.364, 25.67], [2.323, 6.234, 21.454], [0.725, 7.342, 18.03], [2.197, 5.171, 25.726], [3.944, 1.07, 25.3], [9.191, 2.364, 25.671], [3.944, 4.847, 23.911], [5.692, 7.614, 25.673], [9.194, 3.735, 24.199], [4.5, 1.364, 19.833], [7.445, 1.07, 25.298], [3.943, 10.097, 23.911], [2.26, 5.842, 18.18], [2.044, 3.406, 22.05], [5.693, 8.985, 24.2], [3.951, 2.261, 21.612], [7.44, 2.323, 23.714], [3.87, 4.019, 20.579], [5.72, 10.159, 20.502], [9.195, 5.173, 25.725], [9.187, 0.894, 21.716], [7.445, 4.85, 23.909], [10.047, 6.588, 16.214], [10.242, 2.751, 16.85], [2.057, 8.728, 22.023], [5.138, 7.724, 14.968], [9.265, 8.679, 21.975], [9.208, 7.309, 18.431], [0.371, 0.703, 19.873], [9.139, 4.837, 20.192], [7.211, 3.523, 13.678], [5.698, 0.997, 22.007], [6.65, 5.688, 15.12], [0.892, 3.884, 16.132], [8.311, 6.356, 16.876], [0.288, 3.466, 20.138], [0.458, 8.651, 19.83], [2.699, 0.288, 18.247], [7.798, 3.797, 16.56], [5.967, 3.843, 16.464], [6.056, 5.839, 10.767], [7.031, 10.044, 11.52], [7.359, 8.844, 20.223], [9.367, 4.672, 18.19], [7.367, 0.882, 19.978], [7.466, 0.39, 15.309], [9.083, 10.113, 19.947], [2.355, 10.306, 16.037], [5.181, 3.844, 18.44], [8.662, 9.801, 18.094], [6.73, 5.961, 17.693], [9.711, 9.664, 12.004], [5.778, 9.795, 18.323], [6.674, 10.338, 16.796], [1.717, 10.111, 11.295]]}, "structure_after_r2SCAN": {"cell_angstrom": [10.5, 10.5, 31.0], "elements": "Si O O Si Si O O O O Si O O O Si O Si O Si O O O O Si O Si Si Si Si O O Si O O O Si Si Si Si O O O O Si O O O Si O O O O O O O O Si O O O O O O O O O Si O Si O Si O Si O O O Hf O O Hf O Hf Hf Hf O O Hf Hf O Hf O O O Hf O Hf O O O O O Hf Hf O O Hf O Hf O O O O O O Hf Hf O O Hf O O O O O Hf O Hf O O O Hf O Hf O O O Hf Hf O O Hf O O O O U O U O O O U O O O O U O O O O U O O O O O O U U O O O O O U O", "tags": "01111010111010101101110001110011001101001000010100111111110111100010000121221121212121122221121111212221221111211112212212112222221221121211212111111111111111111111111111111111", "positions_angstrom": [[6.169, 8.598, 8.655], [7.798, 5.914, 12.785], [10.074, 3.13, 9.85], [8.524, 0.19, 11.573], [8.753, 2.73, 13.436], [3.147, 6.063, 6.896], [0.822, 0.815, 16.228], [7.966, 6.501, 6.152], [5.538, 8.367, 10.16], [7.648, 6.066, 11.179], [8.559, 4.933, 10.52], [3.481, 0.656, 8.316], [4.622, 3.721, 11.269], [1.668, 5.991, 7.586], [3.548, 7.548, 14.348], [1.436, 3.488, 6.287], [9.435, 2.483, 14.84], [0.506, 9.066, 11.146], [7.749, 8.847, 8.846], [5.732, 6.177, 21.773], [5.021, 1.325, 10.298], [3.338, 6.033, 11.212], [9.06, 3.06, 6.632], [9.16, 4.525, 7.277], [2.323, 1.757, 8.503], [9.937, 4.226, 10.988], [2.908, 0.048, 12.338], [1.807, 6.343, 10.682], [2.502, 4.258, 5.274], [5.231, 5.897, 5.496], [8.961, 8.008, 9.434], [9.694, 3.652, 12.481], [0.892, 1.212, 9.025], [1.892, 6.64, 9.066], [5.718, 9.088, 11.645], [3.66, 6.822, 18.247], [6.396, 6.218, 6.64], [4.741, 5.291, 11.537], [6.425, 4.864, 7.577], [9.197, 1.808, 7.666], [4.466, 6.928, 16.875], [5.918, 7.503, 7.496], [6.14, 3.351, 7.0], [2.119, 2.193, 6.951], [5.834, 2.175, 8.07], [2.903, 2.793, 9.616], [3.899, 4.96, 5.923], [4.309, 9.82, 11.985], [10.445, 3.09, 5.692], [4.702, 3.563, 6.251], [4.843, 9.58, 15.754], [3.126, 1.651, 12.065], [0.788, 5.119, 10.975], [8.415, 1.384, 12.639], [1.305, 8.639, 16.537], [3.895, 2.37, 10.848], [5.934, 8.113, 12.934], [8.928, 0.798, 10.107], [7.493, 2.953, 6.118], [3.391, 1.385, 16.037], [8.349, 7.461, 10.836], [1.17, 7.608, 11.482], [2.439, 10.272, 13.856], [9.209, 6.753, 8.484], [0.376, 6.528, 6.665], [5.028, 0.92, 8.734], [10.327, 8.839, 9.665], [9.854, 1.72, 9.148], [5.696, 10.062, 8.234], [9.309, 6.097, 7.035], [1.32, 4.409, 7.647], [6.75, 5.042, 13.605], [7.563, 10.029, 23.875], [7.573, 3.473, 20.048], [2.31, 2.294, 25.64], [5.814, 3.665, 24.165], [5.922, 3.452, 21.98], [5.861, 1.67, 17.006], [4.065, 6.248, 25.268], [0.528, 5.973, 19.91], [2.313, 3.664, 24.168], [2.161, 4.516, 19.941], [9.313, 8.915, 24.168], [7.014, 8.103, 15.923], [5.816, 5.103, 25.691], [7.538, 2.082, 21.59], [0.651, 7.317, 21.559], [7.562, 7.503, 23.684], [0.565, 6.25, 25.268], [0.56, 7.502, 23.683], [9.313, 7.545, 25.641], [4.538, 6.416, 19.559], [2.274, 9.849, 19.939], [5.815, 10.353, 25.691], [3.926, 2.002, 18.007], [9.184, 1.754, 17.78], [9.354, 6.108, 21.816], [9.264, 3.387, 22.019], [2.31, 7.543, 25.643], [2.452, 0.878, 21.401], [2.312, 8.914, 24.169], [7.565, 6.25, 25.267], [4.058, 7.502, 23.684], [5.884, 8.677, 22.083], [0.563, 1.001, 25.266], [0.563, 10.028, 23.877], [0.647, 1.939, 21.552], [7.554, 5.968, 20.089], [4.383, 3.815, 15.997], [5.211, 5.311, 13.121], [0.559, 2.252, 23.681], [2.715, 8.107, 18.625], [2.415, 3.09, 18.523], [5.829, 4.721, 20.233], [7.52, 7.331, 21.619], [9.313, 10.353, 25.691], [4.057, 2.252, 23.682], [4.082, 7.376, 21.541], [0.565, 4.779, 23.878], [2.314, 10.352, 25.692], [4.102, 9.102, 20.421], [5.811, 2.295, 25.637], [2.447, 6.169, 21.416], [0.835, 7.302, 17.982], [2.316, 5.102, 25.693], [4.064, 1.001, 25.266], [9.31, 2.295, 25.637], [4.064, 4.778, 23.878], [5.811, 7.544, 25.639], [9.314, 3.666, 24.165], [4.62, 1.291, 19.788], [7.564, 1.001, 25.264], [4.063, 10.028, 23.878], [2.354, 5.782, 18.155], [2.169, 3.332, 22.014], [5.813, 8.916, 24.167], [4.072, 2.186, 21.574], [7.559, 2.254, 23.681], [3.991, 3.937, 20.535], [5.836, 10.088, 20.46], [9.314, 5.103, 25.691], [9.315, 0.84, 21.696], [7.564, 4.78, 23.875], [10.174, 6.493, 16.191], [10.338, 2.722, 16.794], [2.172, 8.658, 21.983], [5.228, 7.677, 14.961], [9.393, 8.634, 21.92], [9.304, 7.256, 18.383], [0.509, 0.616, 19.863], [9.26, 4.749, 20.199], [7.257, 3.501, 13.712], [5.812, 0.925, 21.972], [6.677, 5.642, 15.106], [0.961, 3.846, 16.032], [8.437, 6.286, 16.836], [0.427, 3.375, 20.107], [0.583, 8.564, 19.792], [2.828, 0.223, 18.192], [7.976, 3.828, 16.518], [6.119, 3.764, 16.439], [6.083, 5.832, 10.769], [7.049, 10.027, 11.523], [7.475, 8.764, 20.194], [9.509, 4.637, 18.192], [7.497, 0.804, 19.966], [7.629, 0.287, 15.315], [9.214, 10.015, 19.972], [2.452, 10.231, 16.005], [5.348, 3.782, 18.407], [8.859, 9.759, 18.112], [6.859, 5.885, 17.65], [9.735, 9.657, 12.004], [5.9, 9.699, 18.297], [6.836, 10.247, 16.796], [1.743, 10.091, 11.282]]}, "run_times": ["melt and quench of 2 cells with the learned potential PET-MAD, 64 runs (176 atoms): 2,322 to 5,152 s each on 4 vCPUs (AMD EPYC, Intel Xeon).", "r²SCAN relaxation, 127 runs (176 atoms): 468 to 9,899 s each on 16 vCPUs (AMD EPYC, Intel Xeon).", "HSE06 single point, 4 runs (176 atoms): 691 to 1,403 s each on 16 vCPUs (AMD EPYC, Intel Xeon)."]}